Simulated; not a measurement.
{"formula": "Be2SnGeP4", "space_group": "I-4", "property": "lattice thermal conductivity", "of": {"temperature_K": 300}, "method": {"name": "the phonons' Boltzmann equation with three-phonon, four-phonon and isotope scattering, and wave-like tunnelling between branches, on forces from r²SCAN", "program": "The DFT code, phono3py 4.13 and FourPhonon 1.3, with our own scripts for the force constants", "known_error": "In our test of r²SCAN near 300 K on 44 crystals that are bonded in three dimensions, it lay typically 13% above single crystals' measured values and 50% above polycrystals', and one in ten was off by a factor of 2."}, "notes": ["Sn and Ge are ordered here on sites with like surroundings, over which a real sample may mix them at random. The conductivity is the ordered model's. Scattering by disorder is left out, so the disordered alloy's may be several times lower, above all where it mixes unlike masses.", "The conductivity is a mean over directions, for the perfect lattice as it is at 0 K, whether or not that survives to this temperature.", "The force constants were fitted to the forces in 178 randomly displaced supercells, with Born charges found by perturbation theory with r²SCAN.", "The strongest bonds set the cubic forces' share, which says little of a loosely held atom.", "The carriers' medians are weighted by the heat that each mode carries, and that of the free path needn't be the product of the other two. These medians follow whichever modes still carry the heat, so more scattering can raise them.", "Branches are counted from the lowest at each wavevector.", "The phonons' mesh has 1,210 wavevectors, and a listed mode's share of the heat is that of all its equivalent wavevectors together. The modes nearest Γ also stand for the longer waves that the mesh misses, so their shares, and those of the lowest frequencies, depend on the mesh.", "The grains' walls are taken to scatter every phonon. The values by axis within one grain have the bulk crystal's tunnelling.", "Wavevectors q are in the reciprocal axes of the conventional cell.", "The values leave out spin–orbit coupling.", "The remaining notes are on the crystal's structure and ground state.", "The gap in r²SCAN is typically 20 to 30% too narrow, by our tests."], "structure": {"cell": {"a": 5.298, "c": 10.646}, "sites": [["Be", "2a", 0, 0, 0], ["Be", "2c", 0, 0.5, 0.25], ["Sn", "2b", 0, 0, 0.5], ["Ge", "2d", 0, 0.5, 0.75], ["P", "8g", 0.2121, 0.235, 0.1302]], "relaxed_in": "r²SCAN", "starting_structure": "a calculated one from the Open Quantum Materials Database"}, "values": {"conductivity_W_per_m_K": 40, "conductivity_by_axis_W_per_m_K": {"a": 42, "b": 42, "c": 36}, "isotopically_pure_conductivity_W_per_m_K": 47, "conductivity_in_100_nm_grains_W_per_m_K": 11, "conductivity_by_axis_within_one_100_nm_grain_W_per_m_K": {"a": 11, "b": 11, "c": 9.2}, "frequency_below_which_heat_is_carried_in_100_nm_grains_cm-1": {"50%": 89, "90%": 259}, "percent_of_heat_by_the_lowest_three_branches_in_100_nm_grains": 62, "lattice_thermal_diffusivity_mm2_per_s": 22, "isochoric_heat_capacity_MJ_per_m3_K": 1.78, "heat_carriers": {"median_free_path_nm": 420, "median_speed_km_per_s": 3.3, "median_lifetime_ps": 120, "percent_of_heat_capacity_that_carries_half_the_heat": 0.68}, "frequency_below_which_heat_is_carried_cm-1": {"50%": 65, "90%": 125}, "percent_of_heat_by_frequency_cm-1": {"0 to 50": 35, "50 to 75": 33, "75 to 100": 18, "100 to 125": 4, "125 to 150": 3, "150 to 175": 0, "175 to 200": 1, "200 to 225": 1, "over 225": 4}, "percent_of_heat_by_branch": {"1": 36, "2": 22, "3": 30, "4": 3, "5": 2, "6": 1, "7 to 24": 6}, "modes_that_carry_the_most_heat": [{"branch": 3, "at": "q = (1/11, 0, 0)", "equivalent_wavevectors": 4, "frequency_cm-1": 35, "speed_km_per_s": 6.1, "lifetime_ps": 550, "percent_of_heat": 8.4}, {"branch": 1, "at": "q = (1/11, 0, 1/5)", "equivalent_wavevectors": 8, "frequency_cm-1": 29, "speed_km_per_s": 3.3, "lifetime_ps": 860, "percent_of_heat": 7.2}, {"branch": 1, "at": "q = (1/11, 1/11, 0)", "equivalent_wavevectors": 4, "frequency_cm-1": 27, "speed_km_per_s": 3.3, "lifetime_ps": 1100, "percent_of_heat": 4.4}, {"branch": 3, "at": "q = (0, 0, 1/5)", "equivalent_wavevectors": 2, "frequency_cm-1": 39, "speed_km_per_s": 6.0, "lifetime_ps": 390, "percent_of_heat": 3.3}, {"branch": 3, "at": "q = (1/11, 0, 1/5)", "equivalent_wavevectors": 8, "frequency_cm-1": 55, "speed_km_per_s": 6.0, "lifetime_ps": 120, "percent_of_heat": 3.2}, {"branch": 3, "at": "q = (1/11, 1/11, 0)", "equivalent_wavevectors": 4, "frequency_cm-1": 54, "speed_km_per_s": 6.2, "lifetime_ps": 160, "percent_of_heat": 2.1}, {"branch": 3, "at": "q = (1/11, 1/11, 1/5)", "equivalent_wavevectors": 8, "frequency_cm-1": 69, "speed_km_per_s": 6.0, "lifetime_ps": 90, "percent_of_heat": 2.1}, {"branch": 3, "at": "q = (2/11, 0, 0)", "equivalent_wavevectors": 4, "frequency_cm-1": 69, "speed_km_per_s": 5.4, "lifetime_ps": 210, "percent_of_heat": 1.9}], "heat_capacity_weighted_anharmonic_linewidth_percent_of_frequency": 0.26, "cubic_forces_at_classical_thermal_displacements_percent_of_harmonic": 15, "four_phonon_percent_of_heat_carrying_phonons_scattering": 5, "tunnelling_percent_of_conductivity": 0}, "ground_state": {"method": "r²SCAN", "program": "dft", "energy_above_hull_meV_per_atom": 15, "magnetic_order": "none"}, "notes_on_the_results": {"notes": ["The conductivity would be 6% higher without four-phonon scattering, and 1% lower in the relaxation-time approximation.", "Our own correction for the longest sound waves, which phono3py's mesh samples poorly, gives 14% of the conductivity.", "By the fitted force constants, the lowest optical mode at Γ is 121 cm⁻¹, moving the atoms mostly perpendicular to c, with 41% of its kinetic energy on Sn, 33% on Ge and 24% on P; and the lowest mode of the waves that double the cell, at q = (1/2, 1/2, 0), is 84 cm⁻¹, with 65% of its kinetic energy on Sn, 22% on P and 12% on Ge.", "A separate calculation of its harmonic spectrum, by frozen waves, found no imaginary mode at its own wavevectors."]}, "run_times": {"this_property": ["Drawing of randomly displaced supercells: 2 s on 4 vCPUs (AMD EPYC).", "r²SCAN single point, 52 runs: from 7 s (40 atoms, 12 k-points) to 18 s (40 atoms, 24 k-points) on 16 vCPUs (AMD EPYC), summing to 8.7 min.", "r²SCAN single point, 130 runs: from 8 s (24 atoms, 12 k-points) to 26 s (40 atoms, 9 k-points) on 4 vCPUs (AMD EPYC), summing to 36 min.", "r²SCAN DFPT permittivity and Born charges with their ground state (8 atoms, 144 k-points, further k-points of its own for the field's response): 13 s on 16 vCPUs (AMD EPYC).", "phono3py and FourPhonon, phonon Boltzmann transport with three-phonon scattering and randomly sampled four-phonon processes, after a fit of force constants to given forces (8 atoms, 1,210 three-phonon q-points): 5.0 min on 16 vCPUs (AMD EPYC).", "Together these used 6.2 vCPU-hours."]}}